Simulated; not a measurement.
{"formula": "MgZn3Se4", "space_group": "P-43m", "property": "a dopant's or impurity's charge states, levels and formation energy", "of": {"defect": "Y on Zn's site"}, "series": ["Guests on Zn's site in MgZn3Se4 (P-43m)", "Y on Zn's site in different crystals"], "results": {"r²SCAN": {"method": {"name": "r²SCAN supercell at one k-point, searched from several starting structures in PBEsol, corrected for its size, and set against HSE06's band edges, with the energies of the states that are stable or nearly so from a larger supercell of 96 atoms", "program": "VASP 6.6.1 for the supercells and the alignment of the band edges, and our DFT code for the host's permittivities, gap in HSE06 and competing phases, with our own scripts for the search, the relaxations and the size correction", "known_error": "As it's run here, 16 levels of single donors were 0.12 eV from measured ones on average, or 39% of their mean depth. It gave no value for 4 more, which may be the harder ones. The tests of the method as it's run here weren't blind: the calculation, and our rules for which values count, were refined after results on those cases had been seen, though nothing was fitted to them. With earlier builds and no larger supercell, a blind test missed our pass mark on 20 donors, whose depths were 0.15 eV from measured ones on average (75% of the mean depth). Formation energies were checked only for 8 interstitial 3d metals in Si, and were 0.43 eV (16%) from measured ones on average, and mostly too low.", "formation_energies": "They are VASP's, all shifted by under 0.01 eV, which is our DFT code's difference from it on single points at a charge of +1, each with its own elements. That is because VASP's PAW files here are lighter."}, "values": {"host_band_gap_in_HSE06_eV": 2.64, "stable_charges": [1, 0], "transition_levels": [{"charges": "+1/0", "rests_on": "a hydrogen-like model with r²SCAN's band mass", "above_valence_band_eV": 2.61, "below_conduction_band_eV": 0.03, "kind": "shallow donor"}], "formation_energy_with_fermi_level_at_valence_band_top_eV": {"+1": -0.46, "0": 2.15, "-1": 5.26}, "formation_energy_with_fermi_level_in_mid_gap_eV": 0.86, "growth_for_these_energies": {"favours_the_defect": "most", "chemical_potentials_from_elements_at_0_K_eV": {"Y": -2.95, "Zn": 0.0}, "in_equilibrium_with": ["the phases into which the crystal would decompose, in its place", "elemental Zn", "solid ZnSe from the Materials Project", "solid Y₂Se₃ from the Materials Project"]}}, "bader_charges": {"method": "Bader's partition of r²SCAN's density in our DFT code, on VASP's structures and spins, in units of e. They are usually much smaller than formal charges.", "by_the_cell's_charge": {"+1": {"guest": 1.95, "atom_that_it_replaces": 0.84, "nearest_neighbours": [{"element": "Se", "count": 4, "mean_charge": -1.18, "in_the_perfect_crystal": -1.04}]}}}, "second_code": {"method": "Our DFT code repeated the stable states in r²SCAN as single points on VASP's structures and spins, with its own PAW files and its own energies of the elements. It then searched each for a lower electronic state, with the spin free and the atoms held. The structures, the band edges, any change in a larger supercell and any hydrogen-like estimate are taken from the first calculation, so those aren't checked.", "formation_energy_from_the_elements_in_mid_gap": {"VASP_eV": -2.09, "dft_eV": -2.09, "difference_as_percent": 0.0}, "search_by_charge": {"+1": "It found no state more than 0.05 eV lower."}}}, "HSE06": {"method": {"name": "HSE06 supercell at one k-point, with the atoms relaxed from where r²SCAN left them after a search in PBEsol, and corrected for its size, with r²SCAN's changes of energy in a larger supercell of 96 atoms", "program": "Our DFT code, after the semilocal runs in VASP 6.6.1, with our own scripts for the search, the relaxations and the size correction", "known_error": "As it's run here, 19 levels of single donors were 0.10 eV from measured ones on average, or 32% of their mean depth. It gave no value for 1 more, which may be the harder ones. The tests of the method as it's run here weren't blind: the calculation, and our rules for which values count, were refined after results on those cases had been seen, though nothing was fitted to them. With an earlier build of VASP, no larger supercell and the atoms held, a blind test missed our pass mark on 20 donors, whose depths were 0.13 eV from measured ones on average (59% of the mean depth)."}, "values": {"host_band_gap_eV": 2.64, "stable_charges": [1, 0], "transition_levels": [{"charges": "+1/0", "rests_on": "a hydrogen-like model with r²SCAN's band mass", "above_valence_band_eV": 2.61, "below_conduction_band_eV": 0.03, "kind": "shallow donor"}]}}, "DD-RSH-CAM": {"method": {"name": "DD-RSH-CAM supercell at one k-point, with the atoms relaxed from where r²SCAN left them after a search in PBEsol, and corrected for its size, with r²SCAN's changes of energy in a larger supercell of 96 atoms", "program": "Our DFT code, after the semilocal runs in VASP 6.6.1, with our own scripts for the search, the relaxations and the size correction", "known_error": "As it's run here, 20 levels of single donors were 0.15 eV from measured ones on average, or 50% of their mean depth, and mostly too deep. The tests of the method as it's run here weren't blind: the calculation, and our rules for which values count, were refined after results on those cases had been seen, though nothing was fitted to them. With an earlier build of VASP, no larger supercell and the atoms held, a blind test missed our pass mark on 17 donors, whose depths were 0.19 eV from measured ones on average (79% of the mean depth)."}, "values": {"host_band_gap_eV": 3.37, "stable_charges": [1, 0], "transition_levels": [{"charges": "+1/0", "rests_on": "a hydrogen-like model with r²SCAN's band mass", "above_valence_band_eV": 3.34, "below_conduction_band_eV": 0.03, "kind": "shallow donor"}]}}}, "agreement": "The functionals r²SCAN, HSE06 and DD-RSH-CAM agree that this defect can turn positive (a donor level), and that it is stable at a charge of +1 and 0. A level counts here however deep it is, and needn't dope the crystal. The one level that can be compared is (+1/0): r²SCAN, HSE06 and DD-RSH-CAM make it shallow by the same hydrogen-like model, and differ by under 1% of the gap. These results aren't independent: the hybrids start from r²SCAN's structures and spins, or from each other's, and try no other charge, and r²SCAN takes HSE06's band edges.", "formation_energy_from_the_elements_in_mid_gap": {"about": "The guest comes from its element at 0 K, and any atom that it replaces returns to its own, so no compound limits their chemical potentials. The Fermi level is in the middle of HSE06's gap, and each method has its own lowest charge there. The elements have r²SCAN's structures and magnetic orders in each method, but for weak moments and moves worth under 0.05 eV, and any change that r²SCAN found in a larger supercell is added in each. Unless it's noted otherwise, the r²SCAN and rev-vdW-DF2 values are VASP's, shifted by our DFT code's difference from it on single points in r²SCAN. The HSE06 value comes from the same code and supercells as its levels, with no dispersion forces. The rev-vdW-DF2 value comes from single points in VASP on r²SCAN's structures and spins, at each charge within 0.5 eV of the lowest in r²SCAN. HSE06's and rev-vdW-DF2's formation energies haven't been checked against measurements. HSE06's value rests on elemental Y, and a hybrid is poorly suited to a metal with partly filled d bands.", "r²SCAN": {"program": "VASP, shifted towards our DFT code", "charge": 1, "energy_eV": -2.09}, "HSE06": {"program": "our DFT code", "charge": 1, "energy_eV": -1.96, "by_charge_with_fermi_level_at_valence_band_top_eV": {"+1": -3.28}}, "rev-vdW-DF2": {"program": "VASP, shifted towards our DFT code", "charge": 1, "energy_eV": -1.77}, "agreement": {"on_the_sign": "they agree", "spread_eV": 0.32, "spread_as_percent_of_the_mean_size": 16}}, "explaining_quantities": {"about": "These are for the first supercell, and the charges that came out stable, except those whose energy is only an estimate. Each functional relaxes from the last one's structure, and stops once it's predicted to gain under 8 meV more (16 in r²SCAN, after its first step), so distances may be a few hundredths of an Å off its own minimum, or still the last one's. One k-point can split bonds that should be equal, by as much as 6% for a soft centre in a narrow gap, and so a splitting of that size doesn't show a real distortion. A guest's move off its site may be false too. Orbitals are Kohn–Sham ones at the supercell's one k-point, which misses the band edges, and count from that functional's own valence-band top with no correction for the cell's charge, so they aren't transition levels. The nearest atoms needn't all be bonded.", "host_band_edges_on_r²SCAN's_structure_with_the_mean_potentials_aligned": {"r²SCAN": {"valence_band_top_eV": 0.0, "conduction_band_bottom_eV": 2.12}, "HSE06": {"valence_band_top_eV": -0.35, "conduction_band_bottom_eV": 2.29}}, "host_static_permittivity_in_r²SCAN_principal_values": [8.8, 8.8, 8.8], "r²SCAN": {"moments_and_shares": "within VASP's atomic spheres", "nearest_atoms_of_the_replaced_atom_Å": {"Se": [2.46, 2.46, 2.47, 2.47]}, "by_charge": {"+1": {"no_atom_moved_in_this_functional": true, "nearest_atoms_Å": {"Se": [2.71, 2.71, 2.71, 2.71]}, "guest_off_its_site_Å": 0.02, "largest_move_of_a_host_atom_Å": 0.25, "the_cell's_moment_μB": 0, "highest_filled_orbital": {"eV": -0.47, "percent_on_the_guest": 1}, "lowest_empty_orbital": {"eV": 3.07, "percent_on_the_guest": 70}}}}, "HSE06": {"moments_and_shares": "Hirshfeld's and Voronoi's, in our DFT code", "nearest_atoms_of_the_replaced_atom_Å": {"Se": [2.46, 2.46, 2.47, 2.47]}, "by_charge": {"+1": {"nearest_atoms_Å": {"Se": [2.69, 2.69, 2.7, 2.7]}, "guest_off_its_site_Å": 0.02, "largest_move_of_a_host_atom_Å": 0.23, "the_cell's_moment_μB": 0, "highest_filled_orbital": {"eV": -0.49, "percent_on_the_guest": 0}, "lowest_empty_orbital": {"eV": 3.72, "percent_on_the_guest": 49}}}}, "DD-RSH-CAM": {"moments_and_shares": "Hirshfeld's and Voronoi's, in our DFT code", "nearest_atoms_of_the_replaced_atom_Å": {"Se": [2.47, 2.47, 2.47, 2.47]}, "by_charge": {"+1": {"nearest_atoms_Å": {"Se": [2.69, 2.69, 2.69, 2.7]}, "guest_off_its_site_Å": 0.01, "largest_move_of_a_host_atom_Å": 0.23, "the_cell's_moment_μB": 0, "highest_filled_orbital": {"eV": -0.49, "percent_on_the_guest": 0}, "lowest_empty_orbital": {"eV": 4.35, "percent_on_the_guest": 50}}}}}, "structure": {"host": {"relaxed_in": "r²SCAN", "relaxed_by": "our DFT code", "cell": {"a": 5.738}, "sites": [["Mg", "1a", 0, 0, 0], ["Zn", "3c", 0, 0.5, 0.5], ["Se", "4e", 0.2562, 0.2562, 0.2562]], "starting_structure": "an ordered model of a disordered alloy, made by putting other elements into a structure from the Materials Project or the Crystallography Open Database and relaxing it with the learned potential PET-OMat"}, "defect_in_r²SCAN": {"supercell_vectors_Å": [[-5.738, -5.738, 5.738], [-5.738, 5.738, 5.738], [-5.738, 0.0, -11.475]], "the_16_nearest_atoms_from_the_guest_by_charge_Å": {"+1": [["Se", -1.6, 1.52, -1.56], ["Se", -1.6, -1.57, 1.52], ["Se", 1.61, -1.56, -1.53], ["Se", 1.62, 1.53, 1.53], ["Zn", -2.93, 0.0, 2.91], ["Mg", 0.0, 2.94, 2.93], ["Zn", -2.94, 2.93, -0.01], ["Mg", 0.04, -2.94, 2.93], ["Zn", 2.94, 0.0, -2.94], ["Zn", 2.95, -0.04, 2.93], ["Mg", -0.02, -2.94, -2.95], ["Mg", 0.01, 2.93, -2.95], ["Zn", 2.96, 2.94, -0.03], ["Zn", -2.94, -0.05, -2.96], ["Zn", -2.94, -2.97, -0.05], ["Zn", 2.95, -2.97, 0.02]]}}}, "notes": {"on all the methods": ["Charges from +1 to −3 were calculated, in a supercell of 48 atoms whose images lie 9.9 Å apart. There, at one mean-value k-point, away from Γ, VASP relaxed 49 defect structures with PBEsol, and then, with r²SCAN, the best at each charge that the defect held. A relaxation stops, often at its first step in the second functional, once it is predicted to gain under 4 meV more in the first or 8 meV in the second (16 after its first step), and that gain is counted. One that runs out of steps may have up to 50 meV left. The size correction (after Kumagai and Oba) uses a static permittivity of 8.8. Of the structures in PBEsol, 28 began from random distortions, at charges of +1, 0 and −1. Where PBEsol left other forms near the best there, the lowest few were relaxed in r²SCAN too. Last, six in PBEsol began from the best structure of a nearby charge. That stage found no clearly lower state that is counted.", "Only the nearest neighbours are listed, so longer bonds may be left out.", "Every value leaves out spin–orbit coupling, which in r²SCAN narrows the host's gap by 0.12 eV (6%).", "The host was relaxed with its symmetry kept. On a coarser k-mesh that both codes took, VASP's gap with the supercell's PAW files differs from our DFT code's in HSE06 by −0.017 eV (−0.7%), and in DD-RSH-CAM by −0.040 eV (−1.2%).", "DD-RSH-CAM's share of exact exchange comes from the electronic permittivity in r²SCAN, and wasn't made self-consistent. Fitted to the screening in the random-phase approximation on r²SCAN's bands, its inverse range is 1.21 Å⁻¹.", "The search can still miss a lower structure. In 91 settled defects of a random sample, twelve further random starting structures at each charge that they held lowered the least energy at some Fermi level by over 0.1 eV in 11, in r²SCAN's first supercell. The median of those falls was 0.4 eV (17% of the gap), and the largest 1.9 eV. Counting unstable charges too, 27 of 424 states fell by over 0.1 eV. This record's values include no such further random structures.", "To scale any error here, 0.1 eV is 3.8% of this crystal's gap in HSE06. The tests and other runs of ours that the methods' notes cite mostly used earlier builds of the programs."], "on r²SCAN": ["Aligned by the mean electrostatic potential, HSE06's valence-band top lies 0.35 eV below r²SCAN's, and its conduction-band bottom 0.17 eV above r²SCAN's, whose gap is 2.12 eV with the supercell's settings. Unless it is said below, a deep level stays put while those edges move, so its depth changes by that edge's shift.", "With r²SCAN, VASP also relaxed the states that are stable or nearly so in a larger supercell, of 96 atoms whose images lie 14.1 Å apart, and corrected them likewise. That changed their energies by −0.04 eV at +1. The results include those changes, while the structures are the first cell's. Any other charge takes the change of the nearest one that was repeated. Counting from the valence-band top, the first cell alone gave (+1/0) shallow, about 0.028 eV from the conduction-band bottom by a hydrogen-like model.", "The level (+1/0) is shallow: no deeper state of its electron was found by a search that began in PBEsol, and a hydrogen-like model with a calculated band mass of 0.16 free-electron masses binds it by roughly 0.028 eV. No negative state was found to be stable in the gap (though the crossing (+1/−1) lies only 0.22 eV inside the conduction band).", "At a charge of +1, it has 4 Se at 2.71 Å, where Zn had 4 Se at 2.46 Å.", "At a charge of −1 it or the atoms near it can rearrange, but the best such structure that was found misses being stable by 0.47 eV where it comes nearest: it has 4 Se at 2.71 to 2.83 Å and 2 Zn at 2.97 to 3.15 Å, where Zn had 4 Se at 2.46 Å, and one Zn atom has moved 1.2 Å towards the defect's site.", "These energies put the crystal 14 meV per atom above its competing phases of other formulas, which is within the functional's error, so it is taken as level with them, which narrows the chemical potentials' range or fixes them.", "With the Fermi level at the valence-band top, the formation energy is 9.07 eV at a charge of −2 and 12.51 eV at −3. By these runs those charges are never stable, and in a larger cell the defect may not keep them.", "With the Fermi level less than 0.46 eV above the valence-band top its energy is below zero, so it would form until it had pushed the Fermi level back.", "HSE06 often makes so wide a gap too narrow, by a few tenths of an eV or, in the widest, by over 2 eV, so levels may lie further from one edge or both than is given, and one just inside the true gap may be missed. The edges' error also passes into the formation energies of charged states, and of those with a shallow or localised carrier.", "The chemical potentials rest on energies at 0 K in r²SCAN, by our DFT code, of the elements, the host and any competing phases, each relaxed within its symmetry and searched for lower magnetic states in small cells. Those phases were picked from lists of known and predicted crystals by earlier calculations and learned potentials' estimates, so one may have been missed. Unmeasured cells that seem to be only the host with a little of the guest weren't counted."], "on HSE06": ["Our DFT code then relaxed the perfect cell and five of the defect's structures in HSE06, on the same lattice. The perfect cell's atoms hardly moved. The valence-band top and the gap of 2.64 eV are HSE06's by our DFT code for the crystal's own cell, whose atoms were relaxed likewise, but on a k-mesh and with its symmetry kept. That hardly changed the gap.", "At each structure's end our DFT code searched for a lower electronic state, with the net spin free. The atoms were held in that search, so it can miss a state that is lower only once they have moved. For the states that count it found none more than 0.03 eV lower.", "With r²SCAN, VASP also relaxed the states that are stable or nearly so in a larger supercell, of 96 atoms whose images lie 14.1 Å apart, and corrected them likewise. That changed their energies by −0.04 eV at +1. HSE06 wasn't run in that cell, and its energies at those charges are given the same changes. Any other charge takes the change of the nearest one that was repeated.", "As the Fermi level rises through the gap, the defect's charge goes from +1 to 0. (+1/0) is shallow: no deeper state of its electron was found, and a hydrogen-like model with a calculated band mass of 0.16 free-electron masses binds it by roughly 0.028 eV. No negative state was found to be stable in the gap (though the crossing (+1/−1) lies only 0.31 eV inside the conduction band).", "Counting from the valence-band top, the study from r²SCAN's energies, in the same gap, has (+1/0) shallow, about 0.028 eV from the conduction-band bottom by a hydrogen-like model.", "At a charge of +1, it has 4 Se at 2.69 Å, where Zn had 4 Se at 2.46 Å.", "At a charge of −1 it can rearrange, but the best such structure that was found misses being stable by 0.65 eV where it comes nearest: it has 4 Se at 2.71 to 2.79 Å and 2 Zn at 2.99 to 3.14 Å, where Zn had 4 Se at 2.46 Å, and 2 Zn atoms have moved 0.9 to 1.1 Å towards the defect's site.", "The defect's own relaxation in HSE06 gained 0.00 eV at +1, 0.01 eV at 0, 0.01 eV at −1, 0.02 eV at −2 and 0.02 eV at −3.", "A shallow level's depth isn't the hybrid's own, since the model takes the mass and permittivity that the study in r²SCAN used. HSE06 often makes so wide a gap too narrow, by a few tenths of an eV or, in the widest, by over 2 eV, so levels may lie further from one edge or both than is given, and one just inside the true gap may be missed."], "on DD-RSH-CAM": ["Our DFT code then relaxed the perfect cell and five of the defect's structures in DD-RSH-CAM, on the same lattice. The perfect cell's atoms moved by up to 0.02 Å, which gained 0.03 eV, and the defect's structures were given the same moves beforehand. The valence-band top and the gap of 3.37 eV are DD-RSH-CAM's by our DFT code for the crystal's own cell, whose atoms were relaxed likewise, but on a k-mesh and with its symmetry kept. That widened the gap by 0.01 eV. DD-RSH-CAM's share of exact exchange falls from 100% at short range to 17% at long range, which is the inverse of the crystal's electronic permittivity, and is half way between at 0.4 Å.", "At each structure's end our DFT code searched for a lower electronic state, with the net spin free. The atoms were held in that search, so it can miss a state that is lower only once they have moved. For the states that count it found none more than 0.03 eV lower.", "With r²SCAN, VASP also relaxed the states that are stable or nearly so in a larger supercell, of 96 atoms whose images lie 14.1 Å apart, and corrected them likewise. That changed their energies by −0.04 eV at +1. DD-RSH-CAM wasn't run in that cell, and its energies at those charges are given the same changes. Any other charge takes the change of the nearest one that was repeated.", "As the Fermi level rises through the gap, the defect's charge goes from +1 to 0. (+1/0) is shallow: no deeper state of its electron was found, and a hydrogen-like model with a calculated band mass of 0.16 free-electron masses binds it by roughly 0.028 eV. No negative state was found to be stable in the gap (though the crossing (+1/−1) lies only 0.05 eV inside the conduction band).", "Counting from the valence-band top, the study from r²SCAN's energies, in HSE06's gap of 2.6 eV, has (+1/0) shallow, about 0.028 eV from the conduction-band bottom by a hydrogen-like model.", "At a charge of +1, it has 4 Se at 2.69 Å, where Zn had 4 Se at 2.47 Å.", "At a charge of −1 it can rearrange, but the best such structure that was found misses being stable by 0.14 eV where it comes nearest: it has 4 Se at 2.71 to 2.82 Å and 2 Zn at 3.03 to 3.15 Å, where Zn had 4 Se at 2.47 Å, and lies 0.3 Å off the site, and 2 Zn atoms have moved 0.8 to 1.1 Å towards the defect's site.", "The defect's own relaxation in DD-RSH-CAM gained 0.01 eV at +1, 0.02 eV at 0, 0.05 eV at −1, 0.06 eV at −2 and 0.07 eV at −3.", "A shallow level's depth isn't the hybrid's own, since the model takes the mass and permittivity that the study in r²SCAN used."]}, "run_times": ["HSE06 single point, with a search for lower states, in our DFT code (48 atoms): 113 s on 8 vCPUs (AMD EPYC).", "HSE06 relaxation, with a search for lower states, in our DFT code, 6 runs (48 atoms): 54 to 837 s each on 8 vCPUs (AMD EPYC, Intel Xeon).", "HSE06 band edges of the host in our DFT code (8 atoms): 8 s on 16 vCPUs (AMD EPYC).", "HSE06 relaxation of the host's own cell in our DFT code (8 atoms): 14 s on 8 vCPUs (AMD EPYC).", "HSE06 band edges of the host in our DFT code (8 atoms): 13 s on 8 vCPUs (AMD EPYC).", "DD-RSH-CAM single point, with a search for lower states, in our DFT code (48 atoms): 151 s on 8 vCPUs (AMD EPYC).", "DD-RSH-CAM relaxation, with a search for lower states, in our DFT code, 6 runs (48 atoms): 108 to 1,111 s each on 8 vCPUs (AMD EPYC, Intel Xeon).", "DD-RSH-CAM band edges of the host in our DFT code (8 atoms): 13 s on 16 vCPUs (AMD EPYC).", "DD-RSH-CAM relaxation of the host's own cell in our DFT code (8 atoms): 32 s on 8 vCPUs (Intel Xeon).", "DD-RSH-CAM band edges of the host in our DFT code (8 atoms): 18 s on 8 vCPUs (Intel Xeon).", "HSE06 single point of a reference in our DFT code, 2 runs (2 atoms): 15 to 20 s each on 8 vCPUs (AMD EPYC).", "r²SCAN single point, with a search for lower states, in our DFT code, 2 runs (48 atoms): 40 to 43 s each on 8 vCPUs (AMD EPYC).", "r²SCAN single point of a reference in our DFT code, 2 runs (2 atoms): 4 to 9 s each on 8 vCPUs (AMD EPYC)."]}